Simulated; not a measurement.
{"material": "amorphous SiO₂/largely crystalline HfO₂ with an oxide layer of 50% Al and 50% Ra", "family": "dipole layers between amorphous silica and largely crystalline hafnia", "design": {"dopant": "Ra", "codopant": "Al", "share": 50}, "added_cations_1e14_per_cm2": {"Al": 3.63, "Ra": 3.63}, "method": "Learned potentials made this structure. NEP89 quenched the two films, and PET-MAD relaxed them, and then, with every mass set to 25 u, melted the middle of the stack at 5000 K, held it at 3200 K for 4.5 ps, cooled it to 1400 K in 9 ps and then to 100 K, and relaxed it. r²SCAN at 500 eV (PAW, Γ point, dipole correction) then relaxed it for up to 12 steps, towards 0.12 eV/Å. Atoms tagged 0 stayed where the potentials put them, and those tagged 2 moved as one body. The undoped stacks' and crystalline oxides' values were calculated beforehand in the DFT code, with the same PAW files. A threshold shift is the vacuum step of a blank, which is the same stack with a layer of HfO₂, less this stack's.", "check_against_measurements": "This method missed its check: for six elements, differences between mean shifts were 0.32 V off, where 0.25 was allowed and predicting no change gives 0.44. That supports a large change's direction, and not its size. The other quantities are unchecked. Measured with Al alone, in other stacks: +40 mV for each 10¹⁴/cm² (Suarez-Segovia et al., IEEE Electron Device Letters), and +0.12 V for 0.56 nm of its oxide (Zheng et al., IEEE Transactions on Electron Devices, 2022). No measured shift was compared for Ra.", "limits": "There is no silicon channel, gate metal or fixed charge, and the layer was put at the interface by hand. The potentials have no explicit long-range electrostatics. PET-MAD's energies favour large dipoles more than r²SCAN's do, so it probably exaggerates differences between layers. The slab's free faces can set its gap. The melt's height is fixed by an assumed volume for each oxide, which the added thickness mostly repeats.", "note": "This is one small glass. Its step scatters from glass to glass by 0.6 to 1.2 V, depending on the layer, so only the mean of many is a prediction. A state's shares are as the DFT code divides it among the atoms, and another division would give other shares.", "zero_of_the_shifts": "The blank only adds HfO₂ to HfO₂, which should shift nothing, yet its vacuum step lies 0.26 ± 0.05 V from that of the stack with no layer, for an unknown cause. So the zero of these shifts is unsure by about that much, and those from the blank were mostly more negative than the measured ones.", "threshold_shift_of_all_cells_V": {"mean": -0.494, "standard_error": 0.077, "cells": 127, "mean_from_the_stack_with_no_layer": -0.227}, "r2SCAN": {"vacuum_step_hafnia_less_silica_eV": -0.809, "slab_gap_eV": 4.084, "highest_filled_state_shares": {"O": 0.95, "Si": 0.0, "Hf": 0.04, "Ra": 0.0, "Al": 0.0}, "lowest_empty_state_shares": {"O": 0.52, "Si": 0.03, "Hf": 0.38, "Ra": 0.05, "Al": 0.03}, "threshold_shift_V": -0.281, "largest_force_left_eV_per_angstrom": 0.076, "dopants": {"Al": {"effective_coordination_number": 3.82, "oxygen_bond_angstrom": 1.757, "share_of_its_oxygens_on_Si": 0.36, "share_of_its_oxygens_on_Hf": 0.57}, "Ra": {"effective_coordination_number": 6.01, "oxygen_bond_angstrom": 2.846, "share_of_its_oxygens_on_Si": 0.22, "share_of_its_oxygens_on_Hf": 0.78}}, "Si_O_Si_bridges": 45, "oxygens_on_one_Si": 6, "O_O_bonds": 0}, "structure_from_the_learned_potentials": {"cell_angstrom": [10.5, 10.5, 30.0], "elements": "O O O Si O O Si Si O O O O O O Si O O Si Si O O O Si O O Si Si Si Si O O O Si Si O O O O O O O O O Si O Si O O O O O O Si Si Si O Si O Si O Si O O Si O Si Si O O O O O O O Hf Hf O O O Hf O O O Hf O Hf Hf O O O O Hf O Hf O O Hf O Hf O Hf O O Hf O Hf O O O O O O Hf O O O O Hf Hf Hf O O O O O Hf O Hf O O O Hf Hf Hf O O Hf O Hf O O O O O O Ra O O Al Ra O Al Al O Ra O O Al Ra O O O", "tags": "010101000100110001111001111100000010100001110011001100111000000011110011212111122111122221111111211112222122122221112211222111121211211221221121111111111111111111", "positions_angstrom": [[1.491, 1.993, 9.049], [2.244, 4.136, 10.439], [9.067, 2.102, 5.543], [9.432, 10.196, 13.267], [9.126, 8.83, 7.7], [2.924, 5.675, 12.442], [10.117, 4.784, 8.424], [3.852, 3.66, 6.712], [1.049, 8.034, 7.767], [5.004, 8.59, 10.313], [8.272, 7.332, 5.7], [5.706, 0.946, 8.27], [7.397, 1.917, 10.237], [0.429, 10.07, 9.302], [5.2, 6.271, 7.326], [8.322, 10.027, 5.505], [3.523, 3.583, 8.272], [0.769, 0.944, 10.029], [2.123, 4.294, 12.034], [0.565, 4.426, 12.434], [7.433, 7.635, 10.881], [2.605, 4.09, 5.8], [10.39, 8.672, 8.703], [1.747, 0.748, 11.316], [9.12, 6.166, 12.03], [8.62, 2.008, 11.313], [6.484, 8.953, 10.813], [9.71, 4.717, 11.591], [1.323, 4.971, 6.174], [8.034, 4.657, 5.897], [4.728, 7.453, 6.32], [4.507, 6.543, 8.774], [7.152, 0.854, 9.021], [3.943, 8.838, 6.616], [2.708, 7.472, 10.395], [4.949, 4.838, 6.622], [10.035, 4.764, 10.013], [9.481, 3.463, 7.72], [6.614, 1.457, 5.824], [8.233, 0.871, 7.802], [0.058, 4.29, 5.434], [7.239, 9.928, 9.779], [2.706, 2.915, 12.715], [3.911, 7.884, 9.398], [1.112, 4.947, 7.802], [1.286, 8.006, 6.155], [8.683, 0.945, 12.538], [3.768, 2.053, 10.474], [4.82, 10.1, 6.19], [6.773, 6.34, 7.588], [9.948, 1.72, 10.472], [9.959, 7.79, 10.0], [9.26, 3.594, 6.103], [5.319, 1.043, 6.68], [2.768, 2.924, 9.491], [3.211, 8.382, 12.927], [3.085, 1.514, 11.856], [9.29, 6.03, 7.785], [9.034, 8.709, 6.076], [0.013, 8.662, 5.426], [8.076, 6.075, 6.704], [2.578, 8.879, 5.766], [1.52, 6.485, 5.677], [8.101, 0.973, 6.179], [6.188, 9.516, 12.274], [2.496, 7.197, 11.962], [9.008, 7.625, 11.286], [0.993, 7.505, 12.406], [3.565, 8.89, 8.195], [4.25, 2.17, 6.284], [3.862, 0.578, 12.88], [8.652, 3.529, 11.889], [6.868, 5.42, 23.867], [7.285, 4.156, 20.696], [4.156, 5.658, 23.967], [9.243, 8.687, 20.286], [2.712, 6.759, 20.968], [8.919, 1.156, 18.525], [1.542, 7.913, 18.231], [4.273, 1.755, 24.006], [8.18, 0.306, 24.009], [4.57, 3.776, 20.177], [3.122, 5.456, 18.575], [0.182, 1.606, 19.598], [3.752, 3.103, 17.377], [6.938, 7.348, 23.181], [1.374, 3.614, 22.398], [5.235, 7.37, 24.4], [10.454, 3.538, 23.986], [9.711, 2.324, 15.952], [5.537, 7.095, 19.518], [1.443, 6.293, 19.365], [5.602, 8.927, 17.375], [2.937, 3.13, 19.194], [8.05, 1.404, 21.513], [5.836, 1.517, 18.965], [9.531, 9.128, 23.802], [0.121, 7.096, 20.736], [4.338, 5.759, 20.201], [8.441, 6.873, 19.385], [10.368, 4.064, 16.833], [7.997, 8.106, 24.574], [8.283, 6.231, 22.036], [9.146, 5.157, 23.561], [5.664, 2.004, 22.574], [7.568, 2.32, 19.573], [2.687, 2.164, 22.925], [4.867, 5.445, 22.152], [2.282, 1.407, 20.062], [2.302, 5.07, 23.404], [2.951, 0.047, 24.166], [8.456, 9.061, 22.092], [6.358, 3.926, 22.419], [1.79, 4.222, 20.517], [3.259, 9.659, 21.875], [9.48, 3.239, 19.918], [10.23, 6.817, 24.047], [4.146, 8.984, 23.636], [5.564, 2.301, 17.064], [8.909, 0.671, 16.522], [4.604, 3.705, 24.481], [5.464, 0.065, 24.127], [7.991, 3.345, 23.465], [10.409, 5.302, 18.558], [5.895, 3.864, 15.775], [9.112, 5.254, 20.309], [8.827, 5.056, 15.992], [9.358, 1.85, 23.343], [1.43, 4.43, 15.827], [0.179, 0.4, 23.954], [7.306, 3.466, 17.9], [0.311, 8.57, 16.839], [6.8, 0.165, 22.501], [6.969, 7.794, 18.271], [4.313, 0.768, 16.404], [2.85, 7.398, 23.862], [1.66, 0.268, 22.433], [1.043, 2.704, 18.113], [1.266, 6.875, 22.655], [5.771, 8.819, 22.233], [0.284, 1.861, 21.817], [10.396, 5.021, 21.993], [0.808, 8.844, 22.77], [0.554, 10.235, 13.438], [5.269, 9.095, 14.694], [3.743, 5.716, 15.969], [6.884, 0.77, 16.285], [0.128, 10.115, 20.17], [4.677, 9.537, 13.146], [2.065, 1.724, 15.485], [8.838, 8.435, 17.042], [5.539, 10.069, 16.089], [7.223, 4.692, 16.604], [8.847, 9.993, 14.75], [3.893, 9.743, 19.299], [1.28, 8.113, 15.2], [7.587, 9.326, 19.504], [1.405, 8.718, 13.601], [7.778, 7.407, 14.678], [9.123, 8.816, 12.402], [0.393, 10.48, 16.898], [6.609, 6.321, 16.865]]}, "structure_after_r2SCAN": {"cell_angstrom": [10.5, 10.5, 30.0], "elements": "O O O Si O O Si Si O O O O O O Si O O Si Si O O O Si O O Si Si Si Si O O O Si Si O O O O O O O O O Si O Si O O O O O O Si Si Si O Si O Si O Si O O Si O Si Si O O O O O O O Hf Hf O O O Hf O O O Hf O Hf Hf O O O O Hf O Hf O O Hf O Hf O Hf O O Hf O Hf O O O O O O Hf O O O O Hf Hf Hf O O O O O Hf O Hf O O O Hf Hf Hf O O Hf O Hf O O O O O O Ra O O Al Ra O Al Al O Ra O O Al Ra O O O", "tags": "010101000100110001111001111100000010100001110011001100111000000011110011212111122111122221111111211112222122122221112211222111121211211221221121111111111111111111", "positions_angstrom": [[1.491, 1.993, 9.049], [2.231, 4.179, 10.414], [9.067, 2.102, 5.543], [9.23, 10.209, 13.299], [9.126, 8.83, 7.7], [2.845, 5.733, 12.441], [10.117, 4.784, 8.424], [3.852, 3.66, 6.712], [1.049, 8.034, 7.767], [5.001, 8.626, 10.268], [8.272, 7.332, 5.7], [5.706, 0.946, 8.27], [7.404, 1.987, 10.161], [0.438, 10.08, 9.275], [5.2, 6.271, 7.326], [8.322, 10.027, 5.505], [3.523, 3.583, 8.272], [0.769, 0.944, 10.042], [2.094, 4.333, 12.011], [0.534, 4.446, 12.408], [7.416, 7.627, 10.802], [2.605, 4.09, 5.8], [10.39, 8.672, 8.703], [1.752, 0.751, 11.321], [9.068, 6.164, 12.006], [8.582, 2.016, 11.292], [6.46, 8.933, 10.847], [9.672, 4.729, 11.584], [1.323, 4.971, 6.174], [8.034, 4.657, 5.897], [4.728, 7.453, 6.32], [4.507, 6.543, 8.774], [7.152, 0.854, 9.021], [3.943, 8.838, 6.616], [2.694, 7.51, 10.41], [4.949, 4.838, 6.622], [10.017, 4.763, 10.004], [9.481, 3.463, 7.72], [6.614, 1.457, 5.824], [8.233, 0.871, 7.802], [0.058, 4.29, 5.434], [7.22, 9.984, 9.873], [2.654, 2.953, 12.699], [3.9, 7.885, 9.406], [1.112, 4.947, 7.802], [1.286, 8.006, 6.155], [8.517, 0.937, 12.493], [3.754, 2.093, 10.477], [4.82, 10.1, 6.19], [6.773, 6.34, 7.588], [9.939, 1.691, 10.502], [9.941, 7.826, 10.014], [9.26, 3.594, 6.103], [5.319, 1.043, 6.68], [2.754, 2.944, 9.497], [3.078, 8.448, 12.961], [3.074, 1.556, 11.867], [9.29, 6.03, 7.785], [9.034, 8.709, 6.076], [0.013, 8.662, 5.426], [8.076, 6.075, 6.704], [2.578, 8.879, 5.766], [1.52, 6.485, 5.677], [8.101, 0.973, 6.179], [6.111, 9.336, 12.354], [2.414, 7.265, 11.982], [8.969, 7.633, 11.299], [0.893, 7.557, 12.375], [3.565, 8.89, 8.195], [4.25, 2.17, 6.284], [3.908, 0.623, 12.821], [8.63, 3.53, 11.878], [6.117, 5.57, 23.965], [6.556, 4.281, 20.803], [3.405, 5.807, 24.065], [8.518, 8.85, 20.385], [1.98, 6.886, 21.054], [8.294, 1.293, 18.6], [0.871, 7.984, 18.274], [3.521, 1.905, 24.104], [7.429, 0.456, 24.107], [3.855, 3.911, 20.328], [2.39, 5.515, 18.711], [-0.501, 1.771, 19.731], [3.115, 3.149, 17.494], [6.186, 7.498, 23.279], [0.623, 3.763, 22.496], [4.483, 7.52, 24.498], [9.703, 3.688, 24.084], [9.134, 2.377, 16.037], [4.81, 7.221, 19.56], [0.711, 6.411, 19.458], [4.89, 9.088, 17.487], [2.251, 3.255, 19.3], [7.299, 1.542, 21.606], [5.161, 1.634, 19.024], [8.779, 9.278, 23.9], [-0.614, 7.236, 20.817], [3.614, 5.898, 20.303], [7.699, 7.02, 19.48], [9.672, 4.156, 16.947], [7.245, 8.256, 24.672], [7.532, 6.38, 22.134], [8.395, 5.307, 23.659], [4.912, 2.154, 22.672], [6.886, 2.441, 19.635], [1.935, 2.314, 23.023], [4.115, 5.594, 22.25], [1.585, 1.55, 20.207], [1.551, 5.22, 23.502], [2.2, 0.196, 24.264], [7.704, 9.211, 22.19], [5.607, 4.076, 22.517], [1.043, 4.334, 20.62], [2.494, 9.789, 21.987], [8.768, 3.374, 20.034], [9.478, 6.967, 24.145], [3.394, 9.134, 23.734], [4.926, 2.385, 17.101], [8.377, 0.71, 16.62], [3.852, 3.855, 24.579], [4.713, 0.215, 24.225], [7.24, 3.494, 23.563], [9.668, 5.426, 18.667], [5.245, 3.97, 15.86], [8.36, 5.396, 20.403], [8.156, 5.128, 16.042], [8.606, 1.999, 23.442], [0.717, 4.6, 15.972], [-0.573, 0.55, 24.052], [6.652, 3.628, 18.002], [-0.229, 8.67, 16.806], [6.049, 0.314, 22.599], [6.254, 7.914, 18.329], [3.794, 0.904, 16.242], [2.098, 7.548, 23.96], [0.908, 0.418, 22.531], [0.379, 2.842, 18.237], [0.515, 7.025, 22.753], [5.02, 8.969, 22.331], [-0.468, 2.025, 21.932], [9.639, 5.168, 22.088], [0.057, 8.994, 22.868], [0.356, 10.289, 13.441], [5.066, 9.156, 14.763], [3.116, 5.788, 16.147], [6.374, 0.836, 16.397], [-0.603, 10.295, 20.378], [4.576, 9.559, 13.181], [1.432, 1.892, 15.568], [8.289, 8.623, 17.07], [5.024, 10.171, 16.158], [6.559, 4.821, 16.678], [8.591, 10.061, 14.761], [3.25, 9.853, 19.456], [0.888, 8.184, 15.221], [6.9, 9.478, 19.543], [1.186, 8.754, 13.63], [7.303, 7.5, 14.684], [8.988, 8.798, 12.448], [-0.112, 10.559, 17.005], [5.963, 6.463, 16.903]]}, "run_times": ["melt and quench of 2 cells with the learned potential PET-MAD, 64 runs (162 atoms): 1,942 to 4,843 s each on 4 vCPUs (AMD EPYC, Intel Xeon).", "r²SCAN relaxation, 128 runs (162 atoms): 213 to 3,487 s each on 16 vCPUs (AMD EPYC, Intel Xeon).", "HSE06 single point, 4 runs (162 atoms): 489 to 642 s each on 16 vCPUs (AMD EPYC)."]}